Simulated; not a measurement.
{"series": "Wet etching by water, with 3 further water molecules: GeH–GeH₃, with SiH₃ or GeH₃ on the centre", "what_changes": "the number of GeH₃ groups on the centre", "about": "These values are gathered from the members' own records, and the series may have further members that aren't given here. A pair of members is compared in the methods that have both. The methods disagree on it if two put it in opposite orders, each by more than any stated margin, and it's otherwise too close to tell if one is within that margin. Signs are counted likewise. A percentage is null where the mean size is within the margin. Agreement between methods doesn't show that they're right.", "quantities": [{"quantity": "the free-energy barrier at 25 °C, in kJ/mol, as the largest rise from the separate reactants, their complex or an intermediate", "methods_and_checks": ["Each cluster is a free molecule, whose name gives the bond that breaks after a dash, or as atoms 1 and 2 of its SMILES, and one step's rate isn't a film's etch rate. The functionals' values are def2-TZVPD single points by PySCF 2.15.1, in SMD water unless another continuum is named, on B3LYP-D4's structures, which a learned potential proposed, and with B3LYP-D4's vibrations. Any CCSD(T) is Psi4 1.11's DLPNO, with MP2's correction to the basis limit and ωB97M-V's solvation. The separate reactants are the cluster alone, and the etchant with its waters, each at 1 mol/L but for water, which is pure. Every method's barrier is along the path whose top is the lowest found by ωB97M-V, though it may start from a minimum beside that path, and every method's highest free energy is on that same path, which needn't be the lowest by the other methods. These calculations missed their check against measurements. ωB97M-V's barriers are 13 kJ/mol (17%) off on average for molecules in water, and order 49 of 53 clearly different pairs rightly, but its differences are about as far off as the measured ones are large. Against films' etch rates it's 27 kJ/mol (30%) off for Si, Ge and their compounds, and 44 (54%) too low for metals' oxides. It orders only 24 of 35 clear pairs of films rightly, and wrongly makes nitride faster than silica in dilute HF, and Ge slower than Si in H₂O₂."], "members": [{"member": "GeH(SiH₃)₂–GeH₃", "note": "Direct. Its record lists a doubt.", "ωB97M-V": 187.6, "PBE0-D3(BJ)": 184.9, "r²SCAN-D4": 181.8, "LC-ωPBE-D3(BJ)": 205.4, "ωB97M-V in C-PCM": 191.4}, {"member": "GeH(GeH₃)(SiH₃)–GeH₃", "note": "Direct. Its record lists a doubt.", "ωB97M-V": 174.7, "PBE0-D3(BJ)": 180.3, "r²SCAN-D4": 179.2, "LC-ωPBE-D3(BJ)": 188.7, "ωB97M-V in C-PCM": 195.8}, {"member": "GeH(GeH₃)₂–GeH₃", "note": "Direct. Its record lists a doubt.", "ωB97M-V": 176.7, "PBE0-D3(BJ)": 179.8, "r²SCAN-D4": 175.7, "LC-ωPBE-D3(BJ)": 190.7, "ωB97M-V in C-PCM": 208.5}], "agreement": {"margin": 4.0, "all methods": {"on_each_member's_sign": {"agree": 3, "disagree": 0}, "on_each_pair's_order": {"agree": 0, "disagree": 2, "too_close_to_tell": 1}}, "PBE0-D3(BJ) against ωB97M-V": {"on_each_member's_sign": {"agree": 3, "disagree": 0}, "on_each_pair's_order": {"agree": 2, "disagree": 0, "too_close_to_tell": 1}, "mean_difference": 2.0, "mean_absolute_difference_as_percent_of_the_mean_size": 2.1, "mean_absolute_difference_in_changes_between_members_as_percent_of_their_mean_size": 64.3}, "r²SCAN-D4 against ωB97M-V": {"on_each_member's_sign": {"agree": 3, "disagree": 0}, "on_each_pair's_order": {"agree": 1, "disagree": 0, "too_close_to_tell": 2}, "mean_difference": -0.767, "mean_absolute_difference_as_percent_of_the_mean_size": 2.1, "mean_absolute_difference_in_changes_between_members_as_percent_of_their_mean_size": 79.8}, "LC-ωPBE-D3(BJ) against ωB97M-V": {"on_each_member's_sign": {"agree": 3, "disagree": 0}, "on_each_pair's_order": {"agree": 2, "disagree": 0, "too_close_to_tell": 1}, "mean_difference": 15.3, "mean_absolute_difference_as_percent_of_the_mean_size": 8.5, "mean_absolute_difference_in_changes_between_members_as_percent_of_their_mean_size": 29.5}, "ωB97M-V in C-PCM against ωB97M-V": {"on_each_member's_sign": {"agree": 3, "disagree": 0}, "on_each_pair's_order": {"agree": 0, "disagree": 2, "too_close_to_tell": 1}, "mean_difference": 18.9, "mean_absolute_difference_as_percent_of_the_mean_size": 10.5, "mean_absolute_difference_in_changes_between_members_as_percent_of_their_mean_size": 217.1}}}, {"quantity": "the path's highest free energy above the separate reactants at 25 °C, in kJ/mol", "methods_and_checks": ["Each cluster is a free molecule, whose name gives the bond that breaks after a dash, or as atoms 1 and 2 of its SMILES, and one step's rate isn't a film's etch rate. The functionals' values are def2-TZVPD single points by PySCF 2.15.1, in SMD water unless another continuum is named, on B3LYP-D4's structures, which a learned potential proposed, and with B3LYP-D4's vibrations. Any CCSD(T) is Psi4 1.11's DLPNO, with MP2's correction to the basis limit and ωB97M-V's solvation. The separate reactants are the cluster alone, and the etchant with its waters, each at 1 mol/L but for water, which is pure. Every method's barrier is along the path whose top is the lowest found by ωB97M-V, though it may start from a minimum beside that path, and every method's highest free energy is on that same path, which needn't be the lowest by the other methods. These calculations missed their check against measurements. ωB97M-V's barriers are 13 kJ/mol (17%) off on average for molecules in water, and order 49 of 53 clearly different pairs rightly, but its differences are about as far off as the measured ones are large. Against films' etch rates it's 27 kJ/mol (30%) off for Si, Ge and their compounds, and 44 (54%) too low for metals' oxides. It orders only 24 of 35 clear pairs of films rightly, and wrongly makes nitride faster than silica in dilute HF, and Ge slower than Si in H₂O₂."], "members": [{"member": "GeH(SiH₃)₂–GeH₃", "ωB97M-V": 187.6, "PBE0-D3(BJ)": 184.9, "r²SCAN-D4": 181.8, "LC-ωPBE-D3(BJ)": 205.4, "ωB97M-V in C-PCM": 191.4}, {"member": "GeH(GeH₃)(SiH₃)–GeH₃", "ωB97M-V": 174.7, "PBE0-D3(BJ)": 180.3, "r²SCAN-D4": 179.2, "LC-ωPBE-D3(BJ)": 188.7, "ωB97M-V in C-PCM": 195.8}, {"member": "GeH(GeH₃)₂–GeH₃", "ωB97M-V": 176.7, "PBE0-D3(BJ)": 179.8, "r²SCAN-D4": 175.7, "LC-ωPBE-D3(BJ)": 190.7, "ωB97M-V in C-PCM": 208.5}], "agreement": {"margin": 4.0, "all methods": {"on_each_member's_sign": {"agree": 3, "disagree": 0}, "on_each_pair's_order": {"agree": 0, "disagree": 2, "too_close_to_tell": 1}}, "PBE0-D3(BJ) against ωB97M-V": {"on_each_member's_sign": {"agree": 3, "disagree": 0}, "on_each_pair's_order": {"agree": 2, "disagree": 0, "too_close_to_tell": 1}, "mean_difference": 2.0, "mean_absolute_difference_as_percent_of_the_mean_size": 2.1, "mean_absolute_difference_in_changes_between_members_as_percent_of_their_mean_size": 64.3}, "r²SCAN-D4 against ωB97M-V": {"on_each_member's_sign": {"agree": 3, "disagree": 0}, "on_each_pair's_order": {"agree": 1, "disagree": 0, "too_close_to_tell": 2}, "mean_difference": -0.767, "mean_absolute_difference_as_percent_of_the_mean_size": 2.1, "mean_absolute_difference_in_changes_between_members_as_percent_of_their_mean_size": 79.8}, "LC-ωPBE-D3(BJ) against ωB97M-V": {"on_each_member's_sign": {"agree": 3, "disagree": 0}, "on_each_pair's_order": {"agree": 2, "disagree": 0, "too_close_to_tell": 1}, "mean_difference": 15.3, "mean_absolute_difference_as_percent_of_the_mean_size": 8.5, "mean_absolute_difference_in_changes_between_members_as_percent_of_their_mean_size": 29.5}, "ωB97M-V in C-PCM against ωB97M-V": {"on_each_member's_sign": {"agree": 3, "disagree": 0}, "on_each_pair's_order": {"agree": 0, "disagree": 2, "too_close_to_tell": 1}, "mean_difference": 18.9, "mean_absolute_difference_as_percent_of_the_mean_size": 10.5, "mean_absolute_difference_in_changes_between_members_as_percent_of_their_mean_size": 217.1}}}, {"quantity": "the free energy of the whole reaction with the neutral reagent, between separate molecules with no explicit water at 25 °C, in kJ/mol", "methods_and_checks": ["Each cluster is a free molecule, whose name gives the bond that breaks after a dash, or as atoms 1 and 2 of its SMILES, and one step's rate isn't a film's etch rate. The functionals' values are def2-TZVPD single points by PySCF 2.15.1, in SMD water unless another continuum is named, on B3LYP-D4's structures, which a learned potential proposed, and with B3LYP-D4's vibrations. Any CCSD(T) is Psi4 1.11's DLPNO, with MP2's correction to the basis limit and ωB97M-V's solvation. The separate reactants are the cluster alone, and the etchant with its waters, each at 1 mol/L but for water, which is pure.", "Against eight measured equilibria, ωB97M-V's net reactions are 28 kJ/mol (109%) too favourable for the four in which HF replaces a borate's OH, and 6 (47%) off on average for the rest."], "members": [{"member": "GeH(SiH₃)₂–GeH₃", "ωB97M-V": 20.6, "PBE0-D3(BJ)": 32.5, "r²SCAN-D4": 21.9, "LC-ωPBE-D3(BJ)": 26.3, "CCSD(T)": 28.4, "ωB97M-V in C-PCM": 19.9}, {"member": "GeH(GeH₃)(SiH₃)–GeH₃", "ωB97M-V": 17.9, "PBE0-D3(BJ)": 29.8, "r²SCAN-D4": 18.9, "LC-ωPBE-D3(BJ)": 23.6, "CCSD(T)": 25.6, "ωB97M-V in C-PCM": 18.3}, {"member": "GeH(GeH₃)₂–GeH₃", "ωB97M-V": 14.8, "PBE0-D3(BJ)": 26.7, "r²SCAN-D4": 15.5, "LC-ωPBE-D3(BJ)": 20.4, "CCSD(T)": 21.9, "ωB97M-V in C-PCM": 16.1}], "agreement": {"margin": 4.0, "all methods": {"on_each_member's_sign": {"agree": 3, "disagree": 0}, "on_each_pair's_order": {"agree": 0, "disagree": 0, "too_close_to_tell": 3}}, "PBE0-D3(BJ) against ωB97M-V": {"on_each_member's_sign": {"agree": 3, "disagree": 0}, "on_each_pair's_order": {"agree": 1, "disagree": 0, "too_close_to_tell": 2}, "mean_difference": 11.9, "mean_absolute_difference_as_percent_of_the_mean_size": 67.0, "mean_absolute_difference_in_changes_between_members_as_percent_of_their_mean_size": null}, "r²SCAN-D4 against ωB97M-V": {"on_each_member's_sign": {"agree": 3, "disagree": 0}, "on_each_pair's_order": {"agree": 1, "disagree": 0, "too_close_to_tell": 2}, "mean_difference": 1.0, "mean_absolute_difference_as_percent_of_the_mean_size": 5.6, "mean_absolute_difference_in_changes_between_members_as_percent_of_their_mean_size": null}, "LC-ωPBE-D3(BJ) against ωB97M-V": {"on_each_member's_sign": {"agree": 3, "disagree": 0}, "on_each_pair's_order": {"agree": 1, "disagree": 0, "too_close_to_tell": 2}, "mean_difference": 5.67, "mean_absolute_difference_as_percent_of_the_mean_size": 31.9, "mean_absolute_difference_in_changes_between_members_as_percent_of_their_mean_size": null}, "CCSD(T) against ωB97M-V": {"on_each_member's_sign": {"agree": 3, "disagree": 0}, "on_each_pair's_order": {"agree": 1, "disagree": 0, "too_close_to_tell": 2}, "mean_difference": 7.53, "mean_absolute_difference_as_percent_of_the_mean_size": 42.4, "mean_absolute_difference_in_changes_between_members_as_percent_of_their_mean_size": null}, "ωB97M-V in C-PCM against ωB97M-V": {"on_each_member's_sign": {"agree": 3, "disagree": 0}, "on_each_pair's_order": {"agree": 0, "disagree": 0, "too_close_to_tell": 3}, "mean_difference": 0.333, "mean_absolute_difference_as_percent_of_the_mean_size": 4.5, "mean_absolute_difference_in_changes_between_members_as_percent_of_their_mean_size": null}}}]}